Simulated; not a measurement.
{"formula": "TaIrGa", "space_group": "P-6m2", "property": "relaxed structure and formation energy", "method": {"name": "r²SCAN", "program": "dft", "known_error": "On alloys and other crystals with few anions or none in our tests, it missed measured formation enthalpies by 0.05 eV per atom and volumes by 1.5% on average. Its competing phases and elements may have used any of our builds. Put on one zero, their energies agreed within 0.13 meV per atom in nine of ten, but about one magnetic run in fifty ended in another state."}, "notes": ["A learned potential took the relaxation's first steps, and DFT finished it. No distortion of lower symmetry was looked for, except any that an order of spins or orbitals brings, so the crystal may be unstable against one.", "The values with spin–orbit coupling rest on a further run, with no atom moved. All the others leave it out.", "The hull is built from a list of measured and predicted phases of these elements, in the same method. Most of those were relaxed by a learned potential and then loosely by DFT, which in a few left the potential's cell as it was.", "In our tests the cohesive energies of 22 transition metals missed by 0.4 eV per atom on average, and a compound carries its elements' errors in proportion.", "The states at the Fermi level are averaged over about 0.1 eV.", "The formation energy is relative to bcc Ta, fcc Ir and α-Ga."], "caution": "Some of these results are doubtful; see the notes after them.", "values": {"formation_energy_eV_per_atom": -0.586, "energy_above_hull_meV_per_atom": 28, "cohesive_energy_eV_per_atom": 6.56, "band_gap_eV": 0.0, "states_at_fermi_level_per_eV_per_atom": 0.35, "unenhanced_sommerfeld_coefficient_mJ_per_K2_per_mol_of_atoms": 0.83, "density_g_per_cm3": 15.99, "volume_Å3_per_atom": 15.33, "magnetic_order": "none", "formation_energy_with_spin_orbit_eV_per_atom": -0.588, "band_gap_with_spin_orbit_eV": 0.0, "states_at_fermi_level_with_spin_orbit_per_eV_per_atom": 0.36, "dimensions_of_bonding": 3, "is_polar": false, "nearest_neighbours_Å": {"Ir–Ga": 2.49, "Ta–Ta": 2.84}, "neighbours": {"Ta": "2 Ta at 2.84 Å, 6 Ir at 2.87 Å and 6 Ga at 2.87 Å", "Ir": "3 Ga at 2.49 Å, 2 Ir at 2.84 Å and 6 Ta at 2.87 Å", "Ga": "3 Ir at 2.49 Å, 2 Ga at 2.84 Å and 6 Ta at 2.87 Å"}, "lowest_mixture_of_other_formulas": [{"formula": "Ir2TaGa", "space_group": "I4/mmm", "share_of_atoms": 0.613, "formation_energy_eV_per_atom": -0.657, "structure_is_from": "Alexandria"}, {"formula": "Ta3Ga2", "space_group": "P4/mbm", "share_of_atoms": 0.3, "formation_energy_eV_per_atom": -0.364, "structure_is_from": "the Materials Project"}, {"formula": "Ir4Ga9", "space_group": "I4_1/acd", "share_of_atoms": 0.087, "formation_energy_eV_per_atom": -0.486, "structure_is_by_analogy": true}], "energy_above_that_mixture_meV_per_atom": -32}, "structure": {"cell": {"a": 4.321, "c": 2.845}, "sites": [["Ta", "1a", 0, 0, 0], ["Ir", "1d", "1/3", "2/3", 0.5], ["Ga", "1f", "2/3", "1/3", 0.5]], "relaxed_in": "r²SCAN", "before_relaxation": {"source": "a calculated one from the Alexandria database", "space_group": "P-6m2", "cell": {"a": 4.357, "c": 2.862}, "sites": [["Ta", "1a", 0, 0, 0], ["Ir", "1d", "1/3", "2/3", 0.5], ["Ga", "1f", "2/3", "1/3", 0.5]]}}, "notes_on_the_results": {"notes": ["The crystal lies 28 meV per atom above another structure of this formula, one from OQMD in space group P-62m. That structure has a formation energy of −0.614 eV per atom and 15.4 Å³ per atom, and is listed with 9 atoms in its primitive cell. On its own mesh of k-points, that structure's gap is zero in r²SCAN.", "No lower state came from starting with parallel spins."]}, "run_times": {"relaxation_and_ground_state": ["The learned potential PET-MAD, first guess at the structure, which DFT may not use (3 atoms): 16 s on 4 vCPUs (AMD EPYC).", "r²SCAN single point, 4 runs (3 atoms): from 5 s (768 k-points, light settings) to 8 s (768 k-points, spin-polarised, light settings) on 4 vCPUs (AMD EPYC), summing to 27 s.", "r²SCAN relaxation, 2 runs (3 atoms): 7 s (1,053 k-points, 6 steps) and 25 s (5,175 k-points, 5 steps) on 4 vCPUs (AMD EPYC).", "r²SCAN single point with band energies (3 atoms, 1,134 k-points, bands at 344 k-points): 6 s on 4 vCPUs (AMD EPYC).", "r²SCAN single point with density of states (3 atoms, 3,380 k-points): 16 s on 4 vCPUs (AMD EPYC).", "r²SCAN+SOC single point with density of states (3 atoms, 3,380 k-points): 14 s on 16 vCPUs (AMD EPYC).", "Together these used 10 vCPU-minutes."]}}